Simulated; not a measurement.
{"formula": "Cs2Pd2ThTe4", "space_group": "C2/m", "property": "plasma frequency and Fermi velocity", "method": {"name": "r²SCAN+rVV10", "program": "The DFT code and BoltzTraP2 26.3.1", "known_error": "In our tests on 28 metals, its plasma frequencies missed the measured ones by 13% in the median and were mostly too high, most of all in the magnets Fe and FeSn, at 1.7 and 2.6 times the measured."}, "notes": ["BoltzTraP2 interpolated the bands from 520 irreducible k-points. The sums over the Fermi surface are at 300 K, without spin–orbit coupling. The plasma frequency is Drude's, unscreened. All electrons are taken to have one mean free path λ, which isn't calculated. Correlations that make electrons heavier are left out."], "values": {"plasma_frequency_eV": 1.62, "rms_fermi_velocity_1e5_m_per_s": 3.05, "resistivity_times_mean_free_path_1e-16_ohm_m2": 59.7, "lowest_plasma_frequency_eV": 0.39, "highest_plasma_frequency_eV": 2.6, "resistivity_times_mean_free_path_along_best_axis_1e-16_ohm_m2": 23.9, "resistivity_times_mean_free_path_along_worst_axis_1e-16_ohm_m2": 697}, "structure": {"cell": {"a": 16.082, "b": 4.427, "c": 8.983, "beta": 107.02}, "sites": [["Cs", "4i", 0.1368, 0, 0.56], ["Pd", "4i", 0.3179, 0, 0.005], ["Th", "2a", 0, 0, 0], ["Te", "4i", 0.2013, 0, 0.1663], ["Te", "4i", 0.4821, 0, 0.2356]], "relaxed_in": "r²SCAN+rVV10", "starting_structure": "a calculated one from the Alexandria database"}, "ground_state": {"method": "r²SCAN+rVV10", "program": "dft", "energy_above_hull_meV_per_atom": 50, "magnetic_order": "none"}, "notes_on_the_results": {"notes": ["The plasma frequency is 2.60 eV along b, 1.00 at 4° from a and 0.39 at 4° from the normal to the ab plane, with a root mean square of 1.62. On their own k-mesh, these sums have 0.37 states per eV and atom at the Fermi level.", "The resistivity times λ is 23.9 × 10⁻¹⁶ Ω m² along b, 145 at 4° from a and 697 at 4° from the normal to the ab plane, with a harmonic mean of 59.7."]}, "run_times": {"this_property": ["r²SCAN+rVV10 single point with band energies, 5 runs (9 atoms, 160 k-points): from 11 s to 44 s (both of those: bands at 320 k-points) on 16 vCPUs, summing to 1.9 min.", "BoltzTraP2, band interpolation and Boltzmann transport, 3 runs (9 atoms, 5 bands): from 4 s (80 irreducible k-points) to 4 s (520 irreducible k-points) on 4 vCPUs (Intel Xeon), summing to 12 s.", "Together these used 31 vCPU-minutes."]}}